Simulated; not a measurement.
{"formula": "Sr2SbCl", "space_group": "I4_1/amd", "property": "electric field gradients and quadrupole couplings", "method": {"name": "r²SCAN+rVV10", "program": "dft", "known_error": "In our tests on 74 crystals, 83 quadrupole couplings of various elements lay typically 10% from the measured ones, and within 25% four times in five, though small ones can be far off."}, "notes": ["The gradients are for atoms at rest. Vzz is the tensor's principal value of largest size. A coupling is the size of eQVzz/h, for the isotope's tabulated quadrupole moment Q (Stone, IAEA, INDC(NDS)-0833, 2021).", "Spin–orbit coupling is left out, which can move the gradients at and beside Sb. In our tests it moved some heavy elements' by next to nothing, and Bi's in Bi₂Se₃ by over half.", "The remaining notes are on the crystal's structure and ground state.", "Without spin–orbit coupling, a narrow gap in r²SCAN+rVV10 of a compound of Sb, Te, Hg or Tl can be too wide as well as too narrow."], "values": {"sites": {"Sr": {"Vzz_1e21_V_per_m2": -9.75, "asymmetry": 0.77, "isotope": "87Sr", "quadrupole_coupling_size_MHz": 71.9, "highest_NQR_line_MHz": 11.4}, "Sb": {"Vzz_1e21_V_per_m2": -2.21, "asymmetry": 0.0, "isotope": "121Sb", "quadrupole_coupling_size_MHz": 29.0, "highest_NQR_line_MHz": 8.69}, "Cl": {"Vzz_1e21_V_per_m2": 0.35, "asymmetry": 0.0, "Vzz_axis": "along c (towards a neighbouring Sr)", "isotope": "35Cl", "quadrupole_coupling_size_MHz": 0.689, "highest_NQR_line_MHz": 0.344}}}, "structure": {"origin_choice": 2, "cell": {"a": 6.452, "c": 13.061}, "sites": [["Sr", "8e", 0, 0.25, 0.1216], ["Sb", "4a", 0, 0.75, 0.125], ["Cl", "4b", 0, 0.25, 0.375]], "relaxed_in": "r²SCAN+rVV10", "starting_structure": "a calculated one from the Alexandria database"}, "ground_state": {"method": "r²SCAN+rVV10", "program": "dft", "energy_above_hull_meV_per_atom": 71, "magnetic_order": "none"}, "notes_on_the_results": {"notes": ["By Löwdin's projections, Cl's p orbital along the axis of Vzz holds 1.82 electrons, and the two across it 1.82 each on average. These counts move charge from anions to cations, so they compare only between sites with like neighbours, and to about 0.03 electron. In our tests an imbalance of under 0.2 electron followed the gradient poorly."]}, "run_times": {"this_property": ["r²SCAN+rVV10 single point with electric field gradients (8 atoms, 147 k-points): 18 s on 4 vCPUs (Intel Xeon).", "r²SCAN+rVV10 single point (8 atoms, 147 k-points): 35 s on 4 vCPUs (Intel Xeon).", "Together these used 3.5 vCPU-minutes."]}}